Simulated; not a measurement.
{"series": "Core levels after adsorption of SiH2(NHtBu)2 on monoclinic HfO₂(-111)", "what_changes": "how the surface is ended", "about": "These values are gathered from the members' own records, and the series may have further members that aren't given here. A pair of members is compared in the methods that have both. The methods disagree on it if two put it in opposite orders, each by more than any stated margin, and it's otherwise too close to tell if one is within that margin. Signs are counted likewise. A percentage is null where the mean size is within the margin. Agreement between methods doesn't show that they're right.", "quantities": [{"quantity": "Si 2p3/2 binding energy from the clean face's vacuum level, in eV", "methods_and_checks": ["Plane-wave PAW DFT in VASP 6.6.1, as the difference of total energies with and without a core hole, corrected on a surface for the hole's periodic images. Each functional takes the same structure, which r²SCAN+rVV10 in our DFT code relaxed, mostly from a learned potential's proposal. Each element's binding energies are tied to one measured line, so the functionals' agreement on their size shows little, and it's their changes between members that test them. The runs have a frozen core, and on our test molecules r²SCAN's 2p shifts of Al, Si, P and S were on average 6 to 7% larger than all-electron PySCF's, by up to 0.6 eV, and some metals' were off by as large a share or more. A small shift whose initial- and final-state parts nearly cancel can be off by a larger one. A member with unlike atoms of an element gives the sort that its note names. Unless the quantity names an element, that atom can be of another element from one member to the next, as the one that binds comes first. Outside metals each face has its own zero, its vacuum level, so a change of binding energy between faces includes that of their potentials, and spectra wouldn't show it as it stands. Members can differ in their site and coverage, and their own records have the known errors."], "members": [{"member": "bare monoclinic HfO₂(-111)", "note": "2p3/2 of Si in SiH2(NHtBu)2, bonded to 2 H and 2 N, and to O of the surface; its sort is unchecked against measurements", "r²SCAN": 106.81, "HSE06": 106.9, "PBEsol": 106.68}, {"member": "fluorinated monoclinic HfO₂(-111), with 18.3 F per nm²", "note": "2p3/2 of Si in SiH2(NHtBu)2, bonded to 2 H and 2 N; its sort is unchecked against measurements", "r²SCAN": 106.87, "HSE06": 106.96, "PBEsol": 106.75}, {"member": "hydroxylated monoclinic HfO₂(-111), with 2.3 terminal OH and 2.3 bridging OH per nm²", "note": "2p3/2 of Si in SiH2(NHtBu)2, bonded to 2 H and 2 N, and to O of the surface; its sort is unchecked against measurements", "r²SCAN": 105.84, "HSE06": 105.91, "PBEsol": 105.74}], "agreement": {"margin": 0.1, "all methods": {"on_each_member's_sign": {"agree": 3, "disagree": 0}, "on_each_pair's_order": {"agree": 2, "disagree": 0, "too_close_to_tell": 1}}, "HSE06 against r²SCAN": {"on_each_member's_sign": {"agree": 3, "disagree": 0}, "on_each_pair's_order": {"agree": 2, "disagree": 0, "too_close_to_tell": 1}, "mean_difference": 0.0833, "mean_absolute_difference_as_percent_of_the_mean_size": 0.1, "mean_absolute_difference_in_changes_between_members_as_percent_of_their_mean_size": 1.9}, "PBEsol against r²SCAN": {"on_each_member's_sign": {"agree": 3, "disagree": 0}, "on_each_pair's_order": {"agree": 2, "disagree": 0, "too_close_to_tell": 1}, "mean_difference": -0.117, "mean_absolute_difference_as_percent_of_the_mean_size": 0.1, "mean_absolute_difference_in_changes_between_members_as_percent_of_their_mean_size": 2.9}}}, {"quantity": "shift from free SiH2(NHtBu)2's Si bonded to 2 H and 2 N, in eV", "methods_and_checks": ["Plane-wave PAW DFT in VASP 6.6.1, as the difference of total energies with and without a core hole, corrected on a surface for the hole's periodic images. Each functional takes the same structure, which r²SCAN+rVV10 in our DFT code relaxed, mostly from a learned potential's proposal. Each element's binding energies are tied to one measured line, so the functionals' agreement on their size shows little, and it's their changes between members that test them. The runs have a frozen core, and on our test molecules r²SCAN's 2p shifts of Al, Si, P and S were on average 6 to 7% larger than all-electron PySCF's, by up to 0.6 eV, and some metals' were off by as large a share or more. A small shift whose initial- and final-state parts nearly cancel can be off by a larger one. A member with unlike atoms of an element gives the sort that its note names. Unless the quantity names an element, that atom can be of another element from one member to the next, as the one that binds comes first. Outside metals each face has its own zero, its vacuum level, so a change of binding energy between faces includes that of their potentials, and spectra wouldn't show it as it stands. Members can differ in their site and coverage, and their own records have the known errors."], "members": [{"member": "bare monoclinic HfO₂(-111)", "note": "2p3/2 of Si in SiH2(NHtBu)2, bonded to 2 H and 2 N, and to O of the surface; counted from free SiH2(NHtBu)2's Si bonded to 2 H and 2 N; its sort is unchecked against measurements", "r²SCAN": 0.54, "HSE06": 0.59, "PBEsol": 0.47}, {"member": "fluorinated monoclinic HfO₂(-111), with 18.3 F per nm²", "note": "2p3/2 of Si in SiH2(NHtBu)2, bonded to 2 H and 2 N; counted from free SiH2(NHtBu)2's Si bonded to 2 H and 2 N; its sort is unchecked against measurements", "r²SCAN": 0.6, "HSE06": 0.65, "PBEsol": 0.54}, {"member": "hydroxylated monoclinic HfO₂(-111), with 2.3 terminal OH and 2.3 bridging OH per nm²", "note": "2p3/2 of Si in SiH2(NHtBu)2, bonded to 2 H and 2 N, and to O of the surface; counted from free SiH2(NHtBu)2's Si bonded to 2 H and 2 N; its sort is unchecked against measurements", "r²SCAN": -0.43, "HSE06": -0.4, "PBEsol": -0.47}], "agreement": {"margin": 0.1, "all methods": {"on_each_member's_sign": {"agree": 3, "disagree": 0}, "on_each_pair's_order": {"agree": 2, "disagree": 0, "too_close_to_tell": 1}}, "HSE06 against r²SCAN": {"on_each_member's_sign": {"agree": 3, "disagree": 0}, "on_each_pair's_order": {"agree": 2, "disagree": 0, "too_close_to_tell": 1}, "mean_difference": 0.0433, "mean_absolute_difference_as_percent_of_the_mean_size": 8.3, "mean_absolute_difference_in_changes_between_members_as_percent_of_their_mean_size": 1.9}, "PBEsol against r²SCAN": {"on_each_member's_sign": {"agree": 3, "disagree": 0}, "on_each_pair's_order": {"agree": 2, "disagree": 0, "too_close_to_tell": 1}, "mean_difference": -0.0567, "mean_absolute_difference_as_percent_of_the_mean_size": 10.8, "mean_absolute_difference_in_changes_between_members_as_percent_of_their_mean_size": 2.9}}}, {"quantity": "N 1s binding energy from the clean face's vacuum level, in eV", "methods_and_checks": ["Plane-wave PAW DFT in VASP 6.6.1, as the difference of total energies with and without a core hole, corrected on a surface for the hole's periodic images. Each functional takes the same structure, which r²SCAN+rVV10 in our DFT code relaxed, mostly from a learned potential's proposal. Each element's binding energies are tied to one measured line, so the functionals' agreement on their size shows little, and it's their changes between members that test them. The runs have a frozen core, and on our test molecules r²SCAN's 2p shifts of Al, Si, P and S were on average 6 to 7% larger than all-electron PySCF's, by up to 0.6 eV, and some metals' were off by as large a share or more. A small shift whose initial- and final-state parts nearly cancel can be off by a larger one. A member with unlike atoms of an element gives the sort that its note names. Unless the quantity names an element, that atom can be of another element from one member to the next, as the one that binds comes first. Outside metals each face has its own zero, its vacuum level, so a change of binding energy between faces includes that of their potentials, and spectra wouldn't show it as it stands. Members can differ in their site and coverage, and their own records have the known errors."], "members": [{"member": "bare monoclinic HfO₂(-111)", "note": "1s of N in SiH2(NHtBu)2, bonded to H, C and Si, and to Hf of the surface; its sort is unchecked against measurements", "r²SCAN": 403.39, "HSE06": 403.47, "PBEsol": 403.49}, {"member": "fluorinated monoclinic HfO₂(-111), with 18.3 F per nm²", "note": "1s of N in SiH2(NHtBu)2, bonded to H, C and Si; its sort is unchecked against measurements", "r²SCAN": 403.65, "HSE06": 403.7, "PBEsol": 403.72}, {"member": "hydroxylated monoclinic HfO₂(-111), with 2.3 terminal OH and 2.3 bridging OH per nm²", "note": "1s of N in SiH2(NHtBu)2, bonded to H, C and Si, and to Hf of the surface; its sort is unchecked against measurements", "r²SCAN": 402.7, "HSE06": 402.76, "PBEsol": 402.82}], "agreement": {"margin": 0.1, "all methods": {"on_each_member's_sign": {"agree": 3, "disagree": 0}, "on_each_pair's_order": {"agree": 3, "disagree": 0}}, "HSE06 against r²SCAN": {"on_each_member's_sign": {"agree": 3, "disagree": 0}, "on_each_pair's_order": {"agree": 3, "disagree": 0}, "mean_difference": 0.0633, "mean_absolute_difference_as_percent_of_the_mean_size": 0.0, "mean_absolute_difference_in_changes_between_members_as_percent_of_their_mean_size": 3.2}, "PBEsol against r²SCAN": {"on_each_member's_sign": {"agree": 3, "disagree": 0}, "on_each_pair's_order": {"agree": 3, "disagree": 0}, "mean_difference": 0.0967, "mean_absolute_difference_as_percent_of_the_mean_size": 0.0, "mean_absolute_difference_in_changes_between_members_as_percent_of_their_mean_size": 5.3}}}, {"quantity": "shift from free SiH2(NHtBu)2's N bonded to H, C and Si, in eV", "methods_and_checks": ["Plane-wave PAW DFT in VASP 6.6.1, as the difference of total energies with and without a core hole, corrected on a surface for the hole's periodic images. Each functional takes the same structure, which r²SCAN+rVV10 in our DFT code relaxed, mostly from a learned potential's proposal. Each element's binding energies are tied to one measured line, so the functionals' agreement on their size shows little, and it's their changes between members that test them. The runs have a frozen core, and on our test molecules r²SCAN's 2p shifts of Al, Si, P and S were on average 6 to 7% larger than all-electron PySCF's, by up to 0.6 eV, and some metals' were off by as large a share or more. A small shift whose initial- and final-state parts nearly cancel can be off by a larger one. A member with unlike atoms of an element gives the sort that its note names. Unless the quantity names an element, that atom can be of another element from one member to the next, as the one that binds comes first. Outside metals each face has its own zero, its vacuum level, so a change of binding energy between faces includes that of their potentials, and spectra wouldn't show it as it stands. Members can differ in their site and coverage, and their own records have the known errors."], "members": [{"member": "bare monoclinic HfO₂(-111)", "note": "1s of N in SiH2(NHtBu)2, bonded to H, C and Si, and to Hf of the surface; counted from free SiH2(NHtBu)2's N bonded to H, C and Si; its sort is unchecked against measurements", "r²SCAN": -0.17, "HSE06": -0.09, "PBEsol": -0.17}, {"member": "fluorinated monoclinic HfO₂(-111), with 18.3 F per nm²", "note": "1s of N in SiH2(NHtBu)2, bonded to H, C and Si; counted from free SiH2(NHtBu)2's N bonded to H, C and Si; its sort is unchecked against measurements", "r²SCAN": 0.1, "HSE06": 0.14, "PBEsol": 0.06}, {"member": "hydroxylated monoclinic HfO₂(-111), with 2.3 terminal OH and 2.3 bridging OH per nm²", "note": "1s of N in SiH2(NHtBu)2, bonded to H, C and Si, and to Hf of the surface; counted from free SiH2(NHtBu)2's N bonded to H, C and Si; its sort is unchecked against measurements", "r²SCAN": -0.86, "HSE06": -0.8, "PBEsol": -0.85}], "agreement": {"margin": 0.1, "all methods": {"on_each_member's_sign": {"agree": 1, "disagree": 0, "too_close_to_tell": 2}, "on_each_pair's_order": {"agree": 3, "disagree": 0}}, "HSE06 against r²SCAN": {"on_each_member's_sign": {"agree": 1, "disagree": 0, "too_close_to_tell": 2}, "on_each_pair's_order": {"agree": 3, "disagree": 0}, "mean_difference": 0.06, "mean_absolute_difference_as_percent_of_the_mean_size": 15.9, "mean_absolute_difference_in_changes_between_members_as_percent_of_their_mean_size": 4.2}, "PBEsol against r²SCAN": {"on_each_member's_sign": {"agree": 2, "disagree": 0, "too_close_to_tell": 1}, "on_each_pair's_order": {"agree": 3, "disagree": 0}, "mean_difference": -0.01, "mean_absolute_difference_as_percent_of_the_mean_size": 4.4, "mean_absolute_difference_in_changes_between_members_as_percent_of_their_mean_size": 5.2}}}, {"quantity": "C 1s binding energy from the clean face's vacuum level, in eV", "methods_and_checks": ["Plane-wave PAW DFT in VASP 6.6.1, as the difference of total energies with and without a core hole, corrected on a surface for the hole's periodic images. Each functional takes the same structure, which r²SCAN+rVV10 in our DFT code relaxed, mostly from a learned potential's proposal. Each element's binding energies are tied to one measured line, so the functionals' agreement on their size shows little, and it's their changes between members that test them. The runs have a frozen core, and on our test molecules r²SCAN's 2p shifts of Al, Si, P and S were on average 6 to 7% larger than all-electron PySCF's, by up to 0.6 eV, and some metals' were off by as large a share or more. A small shift whose initial- and final-state parts nearly cancel can be off by a larger one. A member with unlike atoms of an element gives the sort that its note names. Unless the quantity names an element, that atom can be of another element from one member to the next, as the one that binds comes first. Outside metals each face has its own zero, its vacuum level, so a change of binding energy between faces includes that of their potentials, and spectra wouldn't show it as it stands. Members can differ in their site and coverage, and their own records have the known errors."], "members": [{"member": "bare monoclinic HfO₂(-111)", "note": "1s of C in SiH2(NHtBu)2, bonded to N and 3 C; its sort is unchecked against measurements", "r²SCAN": 291.2, "HSE06": 291.29, "PBEsol": 291.28}, {"member": "fluorinated monoclinic HfO₂(-111), with 18.3 F per nm²", "note": "1s of C in SiH2(NHtBu)2, bonded to N and 3 C; its sort is unchecked against measurements", "r²SCAN": 291.42, "HSE06": 291.5, "PBEsol": 291.5}, {"member": "hydroxylated monoclinic HfO₂(-111), with 2.3 terminal OH and 2.3 bridging OH per nm²", "note": "1s of C in SiH2(NHtBu)2, bonded to N and 3 C; its sort is unchecked against measurements", "r²SCAN": 290.73, "HSE06": 290.81, "PBEsol": 290.81}], "agreement": {"margin": 0.1, "all methods": {"on_each_member's_sign": {"agree": 3, "disagree": 0}, "on_each_pair's_order": {"agree": 3, "disagree": 0}}, "HSE06 against r²SCAN": {"on_each_member's_sign": {"agree": 3, "disagree": 0}, "on_each_pair's_order": {"agree": 3, "disagree": 0}, "mean_difference": 0.0833, "mean_absolute_difference_as_percent_of_the_mean_size": 0.0, "mean_absolute_difference_in_changes_between_members_as_percent_of_their_mean_size": 1.4}, "PBEsol against r²SCAN": {"on_each_member's_sign": {"agree": 3, "disagree": 0}, "on_each_pair's_order": {"agree": 3, "disagree": 0}, "mean_difference": 0.08, "mean_absolute_difference_as_percent_of_the_mean_size": 0.0, "mean_absolute_difference_in_changes_between_members_as_percent_of_their_mean_size": 0.0}}}, {"quantity": "shift from free SiH2(NHtBu)2's C bonded to N and 3 C, in eV", "methods_and_checks": ["Plane-wave PAW DFT in VASP 6.6.1, as the difference of total energies with and without a core hole, corrected on a surface for the hole's periodic images. Each functional takes the same structure, which r²SCAN+rVV10 in our DFT code relaxed, mostly from a learned potential's proposal. Each element's binding energies are tied to one measured line, so the functionals' agreement on their size shows little, and it's their changes between members that test them. The runs have a frozen core, and on our test molecules r²SCAN's 2p shifts of Al, Si, P and S were on average 6 to 7% larger than all-electron PySCF's, by up to 0.6 eV, and some metals' were off by as large a share or more. A small shift whose initial- and final-state parts nearly cancel can be off by a larger one. A member with unlike atoms of an element gives the sort that its note names. Unless the quantity names an element, that atom can be of another element from one member to the next, as the one that binds comes first. Outside metals each face has its own zero, its vacuum level, so a change of binding energy between faces includes that of their potentials, and spectra wouldn't show it as it stands. Members can differ in their site and coverage, and their own records have the known errors."], "members": [{"member": "bare monoclinic HfO₂(-111)", "note": "1s of C in SiH2(NHtBu)2, bonded to N and 3 C; counted from free SiH2(NHtBu)2's C bonded to N and 3 C; its sort is unchecked against measurements", "r²SCAN": -0.21, "HSE06": -0.18, "PBEsol": -0.23}, {"member": "fluorinated monoclinic HfO₂(-111), with 18.3 F per nm²", "note": "1s of C in SiH2(NHtBu)2, bonded to N and 3 C; counted from free SiH2(NHtBu)2's C bonded to N and 3 C; its sort is unchecked against measurements", "r²SCAN": 0.02, "HSE06": 0.03, "PBEsol": -0.01}, {"member": "hydroxylated monoclinic HfO₂(-111), with 2.3 terminal OH and 2.3 bridging OH per nm²", "note": "1s of C in SiH2(NHtBu)2, bonded to N and 3 C; counted from free SiH2(NHtBu)2's C bonded to N and 3 C; its sort is unchecked against measurements", "r²SCAN": -0.68, "HSE06": -0.65, "PBEsol": -0.7}], "agreement": {"margin": 0.1, "all methods": {"on_each_member's_sign": {"agree": 2, "disagree": 0, "too_close_to_tell": 1}, "on_each_pair's_order": {"agree": 3, "disagree": 0}}, "HSE06 against r²SCAN": {"on_each_member's_sign": {"agree": 2, "disagree": 0, "too_close_to_tell": 1}, "on_each_pair's_order": {"agree": 3, "disagree": 0}, "mean_difference": 0.0233, "mean_absolute_difference_as_percent_of_the_mean_size": 7.7, "mean_absolute_difference_in_changes_between_members_as_percent_of_their_mean_size": 2.9}, "PBEsol against r²SCAN": {"on_each_member's_sign": {"agree": 2, "disagree": 0, "too_close_to_tell": 1}, "on_each_pair's_order": {"agree": 3, "disagree": 0}, "mean_difference": -0.0233, "mean_absolute_difference_as_percent_of_the_mean_size": 7.7, "mean_absolute_difference_in_changes_between_members_as_percent_of_their_mean_size": 1.4}}}, {"quantity": "shift from free SiH2(NHtBu)2's C bonded to 3 H and C, in eV", "methods_and_checks": ["Plane-wave PAW DFT in VASP 6.6.1, as the difference of total energies with and without a core hole, corrected on a surface for the hole's periodic images. Each functional takes the same structure, which r²SCAN+rVV10 in our DFT code relaxed, mostly from a learned potential's proposal. Each element's binding energies are tied to one measured line, so the functionals' agreement on their size shows little, and it's their changes between members that test them. The runs have a frozen core, and on our test molecules r²SCAN's 2p shifts of Al, Si, P and S were on average 6 to 7% larger than all-electron PySCF's, by up to 0.6 eV, and some metals' were off by as large a share or more. A small shift whose initial- and final-state parts nearly cancel can be off by a larger one. A member with unlike atoms of an element gives the sort that its note names. Unless the quantity names an element, that atom can be of another element from one member to the next, as the one that binds comes first. Outside metals each face has its own zero, its vacuum level, so a change of binding energy between faces includes that of their potentials, and spectra wouldn't show it as it stands. Members can differ in their site and coverage, and their own records have the known errors."], "members": [{"member": "bare monoclinic HfO₂(-111)", "note": "1s of C in SiH2(NHtBu)2, bonded to 3 H and C; counted from free SiH2(NHtBu)2's C bonded to 3 H and C; its sort is unchecked against measurements", "r²SCAN": -0.22, "HSE06": -0.19, "PBEsol": -0.24}, {"member": "fluorinated monoclinic HfO₂(-111), with 18.3 F per nm²", "note": "1s of C in SiH2(NHtBu)2, bonded to 3 H and C; counted from free SiH2(NHtBu)2's C bonded to 3 H and C; its sort is unchecked against measurements", "r²SCAN": -0.19, "HSE06": -0.17, "PBEsol": -0.21}, {"member": "hydroxylated monoclinic HfO₂(-111), with 2.3 terminal OH and 2.3 bridging OH per nm²", "note": "1s of C in SiH2(NHtBu)2, bonded to 3 H and C; counted from free SiH2(NHtBu)2's C bonded to 3 H and C; its sort is unchecked against measurements", "r²SCAN": -0.77, "HSE06": -0.75, "PBEsol": -0.8}], "agreement": {"margin": 0.1, "all methods": {"on_each_member's_sign": {"agree": 3, "disagree": 0}, "on_each_pair's_order": {"agree": 2, "disagree": 0, "too_close_to_tell": 1}}, "HSE06 against r²SCAN": {"on_each_member's_sign": {"agree": 3, "disagree": 0}, "on_each_pair's_order": {"agree": 2, "disagree": 0, "too_close_to_tell": 1}, "mean_difference": 0.0233, "mean_absolute_difference_as_percent_of_the_mean_size": 5.9, "mean_absolute_difference_in_changes_between_members_as_percent_of_their_mean_size": 1.7}, "PBEsol against r²SCAN": {"on_each_member's_sign": {"agree": 3, "disagree": 0}, "on_each_pair's_order": {"agree": 2, "disagree": 0, "too_close_to_tell": 1}, "mean_difference": -0.0233, "mean_absolute_difference_as_percent_of_the_mean_size": 5.9, "mean_absolute_difference_in_changes_between_members_as_percent_of_their_mean_size": 1.7}}}, {"quantity": "shift from the substrate's own line, of a surface atom that the species has changed, in eV", "methods_and_checks": ["Plane-wave PAW DFT in VASP 6.6.1, as the difference of total energies with and without a core hole, corrected on a surface for the hole's periodic images. Each functional takes the same structure, which r²SCAN+rVV10 in our DFT code relaxed, mostly from a learned potential's proposal. Each element's binding energies are tied to one measured line, so the functionals' agreement on their size shows little, and it's their changes between members that test them. The runs have a frozen core, and on our test molecules r²SCAN's 2p shifts of Al, Si, P and S were on average 6 to 7% larger than all-electron PySCF's, by up to 0.6 eV, and some metals' were off by as large a share or more. A small shift whose initial- and final-state parts nearly cancel can be off by a larger one. A member with unlike atoms of an element gives the sort that its note names. Unless the quantity names an element, that atom can be of another element from one member to the next, as the one that binds comes first. Outside metals each face has its own zero, its vacuum level, so a change of binding energy between faces includes that of their potentials, and spectra wouldn't show it as it stands. Members can differ in their site and coverage, and their own records have the known errors."], "members": [{"member": "bare monoclinic HfO₂(-111)", "note": "4f7/2 of surface Hf bonded to 6 O, and to N of the species; its sort is unchecked against measurements", "r²SCAN": -0.04, "HSE06": -0.02, "PBEsol": -0.04}, {"member": "fluorinated monoclinic HfO₂(-111), with 18.3 F per nm²", "note": "4f7/2 of surface Hf bonded to 3 O, 4 F and H; its own record has a doubt; its sort is unchecked against measurements. Its energy was slow to settle, probably as electrons drifted into a level that the hole pulls down, so every functional's value may include some or all of that transfer.", "HSE06": 0.63, "PBEsol": 0.54}, {"member": "hydroxylated monoclinic HfO₂(-111), with 2.3 terminal OH and 2.3 bridging OH per nm²", "note": "4f7/2 of surface Hf bonded to 6 O, and to N of the species; its sort is unchecked against measurements", "r²SCAN": -0.05, "HSE06": -0.04, "PBEsol": -0.05}]}]}